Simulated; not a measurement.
{"formula": "CsTlFe2Cl8", "space_group": "C2/m", "property": "Bader charges", "method": {"name": "r²SCAN+U+rVV10 (U = 2.5 eV on Fe), with Bader's analysis of the density", "program": "our DFT code", "known_error": "In our tests on over 100 crystals, our DFT code's and VASP's mean charges of an element differed by 0.01 e in the median, and by about 0.3 e at most, in perchlorates, where our DFT code's match a calculation with all the electrons."}, "notes": ["A Bader charge is not an oxidation state: in a salt it's usually smaller, and in an alloy it also counts how the atoms share the space.", "Our own script averages the atoms' charges, and gives any maximum of the density on a bond between two like atoms of a non-metal or metalloid to those atoms.", "The values leave out spin–orbit coupling.", "The remaining notes are on the crystal's structure and ground state.", "In our tests on five chlorides and bromides, the gap in r²SCAN with a U was up to 1.5 eV too narrow.", "r²SCAN+U+rVV10 can choose the wrong magnetic order, or give one to a crystal that really has none."], "caution": "The crystal's structure or ground state is in some doubt; see the notes after the results.", "structure": {"cell": {"a": 9.933, "b": 7.133, "c": 10.779, "beta": 93.33}, "sites": [["Cs", "2a", 0, 0, 0], ["Tl", "2c", 0, 0, 0.5], ["Fe", "4i", 0.4481, 0, 0.7368], ["Cl", "4i", 0.3258, 0, 0.5595], ["Cl", "4i", 0.3415, 0, 0.9114], ["Cl", "8j", 0.0813, 0.2514, 0.7395]], "relaxed_in": "r²SCAN+U+rVV10 (U = 2.5 eV on Fe)", "starting_structure": "a calculated one from the Alexandria database"}, "values": {"mean_charges_e": {"Cs": 0.9, "Tl": 0.81, "Fe": 1.61, "Cl": -0.62}, "mean_basin_volumes_Å3": {"Cs": 38.6, "Tl": 32.6, "Fe": 11.2, "Cl": 33.3}}, "ground_state": {"method": "r²SCAN+U+rVV10", "program": "our DFT code", "energy_above_hull_meV_per_atom": 35, "magnetic_order": "antiferromagnetic"}, "notes_on_the_results": {"notes": ["The basins leave out 6% of the cell, where the density is under 0.001 electrons per bohr³.", "The remaining notes are on the crystal's structure and ground state.", "The crystal's relaxation moved far from the starting structure."]}, "run_times": {"this_property": ["Our DFT code, r²SCAN+U+rVV10 single point with Bader charges (24 atoms, 64 k-points, spin-polarised): 2.1 min on 16 vCPUs (Intel Xeon)."]}}